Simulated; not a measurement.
{"material": "amorphous SiO₂/largely crystalline HfO₂ with an oxide layer of 50% Dy and 50% Ge", "family": "dipole layers between amorphous silica and largely crystalline hafnia", "design": {"dopant": "Ge", "codopant": "Dy", "share": 50}, "added_cations_1e14_per_cm2": {"Dy": 3.63, "Ge": 3.63}, "method": "Learned potentials made this structure. NEP89 quenched the two films, and PET-MAD relaxed them, and then, with every mass set to 25 u, melted the middle of the stack at 5000 K, held it at 3200 K for 4.5 ps, cooled it to 1400 K in 9 ps and then to 100 K, and relaxed it. r²SCAN in our DFT code at 500 eV (PAW, Γ point, dipole correction) then relaxed it for up to 12 steps, towards 0.12 eV/Å. Atoms tagged 0 stayed where the potentials put them, and those tagged 2 moved as one body. The undoped stacks' and crystalline oxides' values were calculated beforehand in our DFT code, with the same PAW files. A threshold shift is the vacuum step of a blank, which is the same stack with a layer of HfO₂, less this stack's. The learned potential is poor for open 4f shells, so it melted Y in place of Dy, and only the DFT relaxation tells the two apart. There Dy is trivalent, with its 4f electrons held in the core, so their levels are left out of the gap.", "check_against_measurements": "This method missed its check: for six elements, differences between mean shifts were 0.32 V off, where 0.25 was allowed and predicting no change gives 0.44. That supports a large change's direction, and not its size. The other quantities are unchecked. Measured with Dy alone, in other stacks: about −0.25 V from a 1 nm cap, of which an unknown share reached the interface (Van Elshocht et al., Journal of Vacuum Science and Technology B 27, 209, 2009). No measured shift was compared for Ge.", "limits": "There is no silicon channel, gate metal or fixed charge, and the layer was put at the interface by hand. The potentials have no explicit long-range electrostatics. PET-MAD's energies favour large dipoles more than r²SCAN's do, so it probably exaggerates differences between layers. The slab's free faces can set its gap. The melt's height is fixed by an assumed volume for each oxide, which the added thickness mostly repeats.", "note": "This is one small glass. Its step scatters from glass to glass by 0.6 to 1.2 V, depending on the layer, so only the mean of many is a prediction. A state's shares are as our DFT code divides it among the atoms, and another division would give other shares.", "caution": "Some of these results are doubtful; see the notes after them.", "zero_of_the_shifts": "The blank only adds HfO₂ to HfO₂, which should shift nothing, yet its vacuum step lies 0.26 ± 0.05 V from that of the stack with no layer, for an unknown cause. So the zero of these shifts is unsure by about that much, and those from the blank were mostly more negative than the measured ones. This layer's mean shift is negative from the blank and positive from the stack with no layer, so the calculation doesn't show which way it moves a threshold.", "threshold_shift_of_all_cells_V": {"mean": -0.188, "standard_error": 0.068, "cells": 127, "mean_from_the_stack_with_no_layer": 0.074}, "r2SCAN": {"vacuum_step_hafnia_less_silica_eV": -1.892, "slab_gap_eV": 4.386, "highest_filled_state_shares": {"Si": 0.03, "O": 0.96, "Hf": 0.0, "Dy": 0.01, "Ge": 0.0}, "lowest_empty_state_shares": {"Si": 0.01, "O": 0.44, "Hf": 0.51, "Dy": 0.01, "Ge": 0.04}, "threshold_shift_V": 0.06, "largest_force_left_eV_per_angstrom": 0.083, "dopants": {"Dy": {"effective_coordination_number": 5.22, "oxygen_bond_angstrom": 2.249, "share_of_its_oxygens_on_Si": 0.42, "share_of_its_oxygens_on_Hf": 0.68}, "Ge": {"effective_coordination_number": 4.11, "oxygen_bond_angstrom": 1.768, "share_of_its_oxygens_on_Si": 0.36, "share_of_its_oxygens_on_Hf": 0.5}}, "Si_O_Si_bridges": 41, "oxygens_on_one_Si": 14, "O_O_bonds": 0}, "structure_from_the_learned_potentials": {"cell_angstrom": [10.5, 10.5, 29.0], "elements": "Si O O O O Si O Si O O O O O O O O Si O O O O Si Si O Si Si Si Si O O O O O O O O O Si O O O Si Si O O O Si O Si Si Si Si O O Si O O O O O O O Si Si O O Si Si O Si O O Hf O O O Hf O O Hf O Hf Hf Hf O O O Hf Hf Hf O O O O O O O O O O O Hf O Hf Hf O O O Hf Hf O Hf O Hf O O O O O Hf Hf O O O O O Hf O O O O Hf Hf O Hf O O O O O O O Hf Hf Dy O O Dy O O Dy Ge Ge Dy O Ge O O Ge O O O O O O O", "tags": "1111100110011010000000000111011101111111110010011001101101101011000000012121111111212112121212121221222211211111112122222122211122122111222212221111111111111111111111", "positions_angstrom": [[1.551, 8.934, 10.938], [4.071, 5.626, 11.574], [8.718, 6.362, 10.844], [2.741, 7.798, 10.992], [4.212, 0.071, 10.522], [8.188, 0.898, 6.826], [1.486, 5.811, 5.177], [4.648, 0.583, 12.036], [5.791, 7.33, 12.71], [5.612, 6.841, 7.173], [10.018, 4.666, 8.436], [8.448, 3.736, 10.249], [1.544, 5.528, 12.176], [2.063, 1.444, 7.797], [8.625, 9.076, 10.418], [3.98, 1.221, 5.848], [5.26, 0.381, 6.419], [0.76, 6.857, 7.492], [5.217, 0.581, 8.019], [10.128, 4.132, 5.93], [8.543, 2.496, 7.152], [6.962, 6.324, 7.972], [1.515, 7.2, 6.086], [6.756, 0.891, 6.014], [4.861, 9.972, 9.128], [2.558, 6.164, 11.078], [9.602, 2.571, 10.562], [7.511, 1.367, 12.561], [9.312, 0.175, 5.851], [5.41, 5.086, 14.052], [6.759, 5.001, 11.938], [1.659, 3.278, 13.551], [3.102, 7.544, 6.3], [0.311, 7.914, 10.666], [6.018, 1.454, 11.877], [1.37, 9.649, 12.372], [6.237, 9.37, 9.696], [0.703, 4.198, 12.598], [1.598, 10.176, 9.873], [10.333, 1.675, 9.357], [6.671, 5.537, 9.369], [2.716, 2.109, 14.006], [1.259, 4.335, 5.89], [4.125, 8.691, 8.434], [1.876, 5.676, 9.65], [7.865, 5.227, 7.106], [2.407, 1.551, 6.166], [8.985, 7.614, 17.88], [0.183, 4.26, 16.562], [0.943, 5.465, 8.313], [9.067, 4.085, 7.185], [7.706, 9.163, 9.116], [4.802, 9.876, 13.155], [0.387, 9.993, 7.716], [9.3, 7.837, 11.2], [8.736, 1.578, 11.492], [1.448, 0.438, 5.47], [9.354, 3.376, 16.123], [3.477, 1.522, 12.676], [7.754, 7.709, 8.405], [0.351, 3.295, 11.281], [8.077, 10.421, 8.171], [7.693, 5.136, 10.575], [5.381, 5.756, 12.56], [0.643, 8.482, 5.533], [5.111, 9.277, 6.094], [0.287, 9.986, 6.093], [4.492, 8.036, 6.978], [2.027, 2.975, 5.433], [0.948, 0.635, 8.717], [1.867, 4.512, 7.393], [1.784, 0.895, 14.672], [8.437, 9.645, 22.285], [1.064, 7.82, 18.181], [4.557, 9.638, 23.771], [6.025, 4.488, 17.651], [10.083, 0.867, 19.609], [9.204, 8.074, 12.796], [7.578, 10.3, 12.942], [2.256, 6.209, 18.496], [0.118, 5.737, 15.891], [4.937, 7.891, 19.72], [0.603, 0.883, 23.382], [2.238, 9.59, 18.395], [7.322, 0.896, 22.002], [8.668, 6.26, 20.111], [8.706, 9.597, 20.032], [5.854, 0.891, 23.395], [7.368, 9.685, 18.492], [3.194, 6.129, 22.291], [6.018, 9.659, 20.008], [1.748, 9.631, 23.809], [5.939, 2.687, 19.771], [4.557, 6.132, 23.773], [0.729, 4.694, 18.074], [1.749, 6.128, 23.81], [6.216, 0.742, 18.07], [7.002, 6.144, 23.823], [1.752, 2.63, 23.809], [0.761, 6.123, 20.039], [4.607, 4.388, 21.807], [0.605, 7.882, 23.386], [4.603, 0.886, 21.81], [0.604, 4.381, 23.385], [1.182, 9.463, 14.283], [3.426, 2.633, 20.132], [4.56, 2.64, 23.764], [3.383, 4.265, 18.132], [7.369, 6.082, 18.269], [10.158, 7.819, 19.688], [0.72, 2.638, 19.691], [4.846, 0.897, 19.68], [7.195, 8.701, 14.857], [10.015, 4.433, 19.761], [9.85, 0.895, 21.798], [6.404, 7.953, 18.166], [9.854, 7.89, 21.802], [4.607, 7.881, 21.813], [9.807, 9.645, 23.756], [5.854, 4.391, 23.397], [8.44, 6.144, 22.291], [3.473, 6.099, 20.126], [7.325, 7.893, 22.005], [7.003, 2.642, 23.817], [7.0, 9.642, 23.814], [8.636, 4.501, 18.338], [4.804, 4.335, 19.644], [8.854, 0.758, 17.908], [2.076, 0.881, 21.994], [9.808, 6.139, 23.764], [8.739, 2.549, 20.102], [8.438, 2.645, 22.286], [3.193, 9.632, 22.292], [0.736, 9.658, 19.846], [2.216, 2.52, 18.352], [5.964, 6.037, 19.778], [9.852, 4.393, 21.801], [2.08, 7.88, 22.001], [7.324, 4.398, 22.007], [2.076, 4.38, 21.996], [3.439, 0.903, 18.205], [9.81, 2.641, 23.758], [5.856, 7.888, 23.4], [3.192, 2.633, 22.287], [7.965, 4.432, 14.221], [3.733, 2.731, 15.093], [2.276, 9.228, 16.266], [4.392, 4.529, 15.94], [3.48, 9.651, 20.126], [9.818, 4.596, 13.316], [7.467, 2.632, 18.21], [8.606, 9.281, 13.947], [9.395, 6.992, 16.199], [10.371, 1.386, 16.009], [2.942, 6.172, 16.433], [3.082, 7.749, 15.647], [7.902, 6.06, 16.079], [0.952, 0.801, 17.898], [5.66, 8.568, 13.945], [1.323, 3.08, 16.431], [3.574, 7.916, 18.272], [2.221, 7.759, 14.146], [4.79, 7.967, 15.357], [7.63, 2.395, 13.807], [9.89, 8.35, 15.261], [9.813, 0.026, 14.395]]}, "structure_after_r2SCAN": {"cell_angstrom": [10.5, 10.5, 29.0], "elements": "Si O O O O Si O Si O O O O O O O O Si O O O O Si Si O Si Si Si Si O O O O O O O O O Si O O O Si Si O O O Si O Si Si Si Si O O Si O O O O O O O Si Si O O Si Si O Si O O Hf O O O Hf O O Hf O Hf Hf Hf O O O Hf Hf Hf O O O O O O O O O O O Hf O Hf Hf O O O Hf Hf O Hf O Hf O O O O O Hf Hf O O O O O Hf O O O O Hf Hf O Hf O O O O O O O Hf Hf Dy O O Dy O O Dy Ge Ge Dy O Ge O O Ge O O O O O O O", "tags": "1111100110011010000000000111011101111111110010011001101101101011000000012121111111212112121212121221222211211111112122222122211122122111222212221111111111111111111111", "positions_angstrom": [[1.544, 8.898, 10.853], [4.045, 5.585, 11.488], [8.742, 6.292, 10.712], [2.742, 7.779, 10.959], [4.168, 0.07, 10.48], [8.188, 0.898, 6.826], [1.486, 5.811, 5.177], [4.563, 0.583, 11.986], [5.804, 7.286, 12.571], [5.612, 6.841, 7.173], [10.018, 4.666, 8.436], [8.399, 3.675, 10.132], [1.503, 5.494, 12.117], [2.063, 1.444, 7.797], [8.661, 9.048, 10.373], [3.98, 1.221, 5.848], [5.26, 0.381, 6.419], [0.76, 6.857, 7.492], [5.217, 0.581, 8.019], [10.128, 4.132, 5.93], [8.543, 2.496, 7.152], [6.962, 6.324, 7.972], [1.515, 7.2, 6.086], [6.756, 0.891, 6.014], [4.861, 9.972, 9.128], [2.534, 6.149, 11.043], [9.554, 2.53, 10.484], [7.434, 1.269, 12.454], [9.312, 0.175, 5.851], [5.369, 4.993, 13.882], [6.762, 4.95, 11.846], [1.558, 3.248, 13.439], [3.102, 7.544, 6.3], [0.326, 7.847, 10.581], [5.924, 1.472, 11.848], [1.3, 9.659, 12.241], [6.24, 9.383, 9.71], [0.629, 4.167, 12.464], [1.63, 10.148, 9.814], [10.285, 1.624, 9.309], [6.629, 5.521, 9.34], [2.559, 2.038, 13.907], [1.259, 4.335, 5.89], [4.125, 8.691, 8.434], [1.886, 5.659, 9.623], [7.865, 5.227, 7.106], [2.407, 1.551, 6.166], [8.766, 7.529, 17.569], [-0.019, 4.236, 16.203], [0.943, 5.465, 8.313], [9.067, 4.085, 7.185], [7.7, 9.166, 9.105], [4.705, 9.857, 13.086], [0.387, 9.993, 7.716], [9.309, 7.762, 11.091], [8.671, 1.558, 11.422], [1.448, 0.438, 5.47], [9.133, 3.376, 15.814], [3.361, 1.487, 12.594], [7.754, 7.709, 8.405], [0.327, 3.267, 11.14], [8.077, 10.421, 8.171], [7.692, 5.086, 10.487], [5.372, 5.716, 12.426], [0.643, 8.482, 5.533], [5.111, 9.277, 6.094], [0.287, 9.986, 6.093], [4.492, 8.036, 6.978], [2.027, 2.975, 5.433], [0.948, 0.635, 8.717], [1.867, 4.512, 7.393], [1.587, 0.852, 14.528], [8.222, 9.531, 21.907], [0.848, 7.728, 17.825], [4.341, 9.524, 23.394], [5.814, 4.389, 17.323], [9.868, 0.767, 19.226], [9.142, 7.948, 12.693], [7.447, 10.165, 12.683], [2.034, 6.114, 18.159], [-0.064, 5.706, 15.512], [4.737, 7.78, 19.355], [0.387, 0.769, 23.004], [2.028, 9.49, 18.056], [7.106, 0.782, 21.624], [8.457, 6.166, 19.751], [8.489, 9.507, 19.648], [5.638, 0.777, 23.018], [7.153, 9.574, 18.105], [2.979, 6.015, 21.913], [5.817, 9.551, 19.635], [1.532, 9.517, 23.432], [5.717, 2.576, 19.418], [4.341, 6.018, 23.395], [0.457, 4.713, 17.705], [1.533, 6.014, 23.432], [5.997, 0.628, 17.705], [6.786, 6.03, 23.446], [1.536, 2.516, 23.431], [0.558, 6.035, 19.715], [4.391, 4.274, 21.43], [0.389, 7.767, 23.009], [4.387, 0.772, 21.432], [0.388, 4.267, 23.008], [1.032, 9.407, 14.122], [3.203, 2.507, 19.754], [4.344, 2.526, 23.387], [3.147, 4.172, 17.799], [7.17, 5.985, 17.945], [9.956, 7.73, 19.338], [0.5, 2.56, 19.251], [4.643, 0.78, 19.306], [7.083, 8.736, 14.737], [9.808, 4.339, 19.392], [9.634, 0.781, 21.42], [6.186, 7.838, 17.816], [9.638, 7.776, 21.425], [4.391, 7.766, 21.435], [9.591, 9.53, 23.378], [5.638, 4.277, 23.02], [8.224, 6.03, 21.913], [3.268, 5.985, 19.772], [7.109, 7.778, 21.628], [6.787, 2.528, 23.44], [6.784, 9.528, 23.437], [8.393, 4.385, 18.022], [4.584, 4.23, 19.29], [8.637, 0.679, 17.523], [1.86, 0.767, 21.616], [9.592, 6.025, 23.386], [8.526, 2.422, 19.734], [8.222, 2.531, 21.909], [2.977, 9.518, 21.915], [0.523, 9.566, 19.505], [2.034, 2.386, 17.95], [5.756, 5.924, 19.435], [9.636, 4.279, 21.424], [1.864, 7.766, 21.623], [7.109, 4.284, 21.629], [1.86, 4.266, 21.618], [3.242, 0.771, 17.834], [9.594, 2.527, 23.38], [5.64, 7.774, 23.022], [2.977, 2.518, 21.91], [7.839, 4.317, 14.036], [3.577, 2.599, 15.03], [2.182, 9.137, 15.973], [4.229, 4.476, 15.68], [3.277, 9.538, 19.762], [9.697, 4.506, 13.108], [7.234, 2.524, 17.866], [8.487, 9.213, 13.742], [9.223, 6.938, 15.904], [10.071, 1.354, 15.692], [2.726, 6.067, 16.108], [2.938, 7.639, 15.345], [7.738, 5.996, 15.755], [0.739, 0.679, 17.531], [5.576, 8.524, 13.794], [1.074, 3.02, 16.132], [3.365, 7.794, 17.928], [2.056, 7.688, 13.867], [4.66, 7.805, 15.116], [7.607, 2.202, 13.766], [9.748, 8.375, 15.112], [9.677, -0.015, 14.077]]}, "notes_on_the_results": {"known_limit": "Where our DFT code holds a lanthanide's 4f shell in the core, it uses pslibrary's PAW files with an added f projector. That projector was set by agreement with VASP, so a repeat in VASP isn't wholly independent. "}, "run_times": ["melt and quench of 2 cells with the learned potential PET-MAD, 64 runs (166 atoms): 1,964 to 5,375 s each on 4 vCPUs (AMD EPYC, Intel Xeon).", "r²SCAN relaxation in our DFT code, 128 runs (166 atoms): 105 to 1,311 s each on 16 vCPUs (AMD EPYC, Intel Xeon).", "HSE06 single point in our DFT code, 4 runs (166 atoms): 472 to 553 s each on 16 vCPUs (AMD EPYC)."]}